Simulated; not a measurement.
{"formula": "Na2Li8U11W2O44", "space_group": "P-1", "property": "band gap", "method": {"name": "HSE06, without phonons or spin–orbit coupling, but for the values that name the coupling", "program": "dft", "known_error": ""}, "notes": ["The change that spin–orbit coupling makes to the gap is from HSE06 made self-consistent with it.", "HSE06's band edges weren't searched for again with the coupling, so its gap with that may really be narrower.", "Coordinates of k are in the reciprocal axes of the conventional cell."], "caution": "The crystal's structure or ground state is in some doubt; see the notes after the results.", "structure": {"cell": {"a": 6.942, "b": 11.235, "c": 12.112, "alpha": 99.46, "beta": 106.24, "gamma": 90.15}, "sites": [["Na", "2i", 0.4915, 0.1963, 0.0065], ["Li", "2i", 0.0141, 0.644, 0.9803], ["Li", "2i", 0.2292, 0.3796, 0.5155], ["Li", "2i", 0.2931, 0.7706, 0.489], ["Li", "2i", 0.318, 0.0694, 0.5008], ["U", "1a", 0, 0, 0], ["U", "2i", 0.1941, 0.6443, 0.7197], ["U", "2i", 0.2062, 0.2696, 0.7334], ["U", "2i", 0.2796, 0.8561, 0.2406], ["U", "2i", 0.2885, 0.2185, 0.2553], ["U", "2i", 0.3035, 0.5437, 0.2776], ["W", "2i", 0.2163, 0.9573, 0.7235], ["O", "2i", 0.0244, 0.8365, 0.7218], ["O", "2i", 0.0283, 0.0786, 0.7269], ["O", "2i", 0.1376, 0.7121, 0.309], ["O", "2i", 0.1383, 0.5066, 0.1262], ["O", "2i", 0.1487, 0.3887, 0.3278], ["O", "2i", 0.1477, 0.8083, 0.0802], ["O", "2i", 0.1611, 0.2222, 0.0973], ["O", "2i", 0.1639, 0.651, 0.5649], ["O", "2i", 0.195, 0.2146, 0.579], ["O", "2i", 0.1982, 0.4486, 0.6876], ["O", "2i", 0.2159, 0.0264, 0.1756], ["O", "2i", 0.212, 0.9932, 0.937], ["O", "2i", 0.2153, 0.935, 0.5779], ["O", "2i", 0.2239, 0.6559, 0.877], ["O", "2i", 0.2313, 0.3102, 0.889], ["O", "2i", 0.4002, 0.9178, 0.3976], ["O", "2i", 0.4091, 0.1939, 0.4058], ["O", "2i", 0.408, 0.8448, 0.7824], ["O", "2i", 0.4119, 0.0895, 0.7881], ["O", "2i", 0.4545, 0.6938, 0.228], ["O", "2i", 0.4664, 0.5908, 0.4265], ["O", "2i", 0.4719, 0.3788, 0.2521]], "relaxed_in": "r²SCAN", "starting_structure": "a calculated one from the Materials Project"}, "values": {"band_gap_eV": 3.29, "gap_type": "direct", "valence_top_at": "zone-boundary point k = (0, 0.5, −0.5)", "conduction_bottom_at": "zone-boundary point k = (0, 0.5, −0.5)", "least_direct_gap_eV": 3.29, "band_gap_with_spin_orbit_eV": 2.88, "gap_type_with_spin_orbit": "indirect, but nearly direct", "least_direct_gap_with_spin_orbit_eV": 2.9}, "ground_state": {"method": "r²SCAN", "program": "dft", "energy_above_hull_meV_per_atom": 0, "band_gap_eV": 1.64, "band_gap_with_spin_orbit_eV": 1.29, "magnetic_order": "none"}, "notes_on_the_results": {"notes": ["The conduction bands are as low at the zone-boundary point k = (0.5, 0, −0.5), to within 0.01 eV.", "A uranyl group also absorbs light from about 2.5 eV (Skrodzki et al., 2018, Sci. Rep. 8, 11629), by an excitation within the group, which a band gap leaves out.", "The remaining notes are on the crystal's structure and ground state.", "The ground state's band edges weren't searched for again with spin–orbit coupling, so its gap with that may be too wide."]}, "run_times": {"this_property": ["HSE06 single point with band energies, 2 runs (67 atoms): 7.0 min (6 k-points, bands at 2 k-points) and 11 min (8 k-points, bands at 4 k-points) on 32 vCPUs.", "HSE06+SOC single point with band energies (67 atoms, 6 k-points, bands at 2 k-points): 56 min on 32 vCPUs (Intel Xeon).", "Together these used 40 vCPU-hours."]}}